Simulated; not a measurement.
{"material": "amorphous SiO₂/largely crystalline HfO₂ with an oxide layer of 50% La and 50% Pa", "family": "dipole layers between amorphous silica and largely crystalline hafnia", "design": {"dopant": "La", "codopant": "Pa", "share": 50}, "added_cations_1e14_per_cm2": {"La": 3.63, "Pa": 3.63}, "method": "Learned potentials made this structure. NEP89 quenched the two films, and PET-MAD relaxed them, and then, with every mass set to 25 u, melted the middle of the stack at 5000 K, held it at 3200 K for 4.5 ps, cooled it to 1400 K in 9 ps and then to 100 K, and relaxed it. r²SCAN at 500 eV (PAW, Γ point, dipole correction) then relaxed it for up to 12 steps, towards 0.12 eV/Å. Atoms tagged 0 stayed where the potentials put them, and those tagged 2 moved as one body. The undoped stacks' and crystalline oxides' values were calculated beforehand in the DFT code, with the same PAW files. A threshold shift is the vacuum step of a blank, which is the same stack with a layer of HfO₂, less this stack's.", "check_against_measurements": "This method missed its check: for six elements, differences between mean shifts were 0.32 V off, where 0.25 was allowed and predicting no change gives 0.44. That supports a large change's direction, and not its size. The other quantities are unchecked. No measured shift was compared for Pa.", "limits": "There is no silicon channel, gate metal or fixed charge, and the layer was put at the interface by hand. The potentials have no explicit long-range electrostatics. PET-MAD's energies favour large dipoles more than r²SCAN's do, so it probably exaggerates differences between layers. The slab's free faces can set its gap. The melt's height is fixed by an assumed volume for each oxide, which the added thickness mostly repeats.", "note": "This is one small glass. Its step scatters from glass to glass by 0.6 to 1.2 V, depending on the layer, so only the mean of many is a prediction. A state's shares are as the DFT code divides it among the atoms, and another division would give other shares.", "zero_of_the_shifts": "The blank only adds HfO₂ to HfO₂, which should shift nothing, yet its vacuum step lies 0.26 ± 0.05 V from that of the stack with no layer, for an unknown cause. So the zero of these shifts is unsure by about that much, and those from the blank were mostly more negative than the measured ones.", "threshold_shift_of_all_cells_V": {"mean": -0.387, "standard_error": 0.07, "cells": 128, "mean_from_the_stack_with_no_layer": -0.122}, "r2SCAN": {"vacuum_step_hafnia_less_silica_eV": -0.616, "slab_gap_eV": 3.075, "highest_filled_state_shares": {"O": 0.95, "Si": 0.0, "Hf": 0.04, "Pa": 0.0, "La": 0.0}, "lowest_empty_state_shares": {"O": 0.09, "Si": 0.0, "Hf": 0.0, "Pa": 0.9, "La": 0.0}, "threshold_shift_V": -0.68, "largest_force_left_eV_per_angstrom": 0.042, "dopants": {"La": {"effective_coordination_number": 4.89, "oxygen_bond_angstrom": 2.386, "share_of_its_oxygens_on_Si": 0.26, "share_of_its_oxygens_on_Hf": 0.68}, "Pa": {"effective_coordination_number": 5.79, "oxygen_bond_angstrom": 2.19, "share_of_its_oxygens_on_Si": 0.15, "share_of_its_oxygens_on_Hf": 0.77}}, "Si_O_Si_bridges": 44, "oxygens_on_one_Si": 8, "O_O_bonds": 0}, "structure_from_the_learned_potentials": {"cell_angstrom": [10.5, 10.5, 30.0], "elements": "O O Si O O O O Si O O O Si O O O Si O Si Si O O O O O O O Si O Si Si O O O Si O O Si O Si O Si O O O O Si O O Si O Si O O O O Si O O Si O O Si Si O O Si Si O Si Si O O O O Hf O O O O O O O O O Hf Hf O Hf Hf O O Hf O Hf O O O Hf O Hf Hf O O O O O O Hf Hf O O O Hf Hf O O Hf O Hf O O Hf O O O Hf O O O O Hf Hf O Hf O O O Hf O O O O Hf Hf Pa La O O La La O La Pa O O Pa O O O O O Pa O O O O O O", "tags": "100010011000011001001011001001101010111110011001111100111000010011110011221211122212221211122112112121212221221112121211222212211112221121112121111111111111111111111111", "positions_angstrom": [[6.33, 9.33, 10.071], [10.329, 9.98, 5.698], [3.38, 1.358, 6.401], [6.757, 5.049, 8.595], [0.786, 9.106, 10.162], [6.169, 8.656, 5.898], [4.841, 9.188, 8.08], [3.201, 10.106, 12.096], [7.264, 5.485, 12.509], [3.032, 5.545, 5.473], [8.821, 7.913, 5.774], [7.364, 7.682, 6.442], [7.902, 3.769, 6.626], [7.582, 7.327, 10.711], [2.904, 2.462, 10.518], [0.332, 0.782, 6.517], [10.494, 8.426, 7.806], [4.042, 2.18, 9.41], [10.331, 9.633, 8.896], [9.469, 2.91, 8.622], [9.636, 4.363, 11.014], [4.723, 3.605, 9.222], [5.441, 5.731, 10.646], [5.168, 1.06, 9.744], [10.488, 4.592, 6.918], [1.016, 7.548, 5.508], [10.315, 3.452, 9.862], [3.54, 8.05, 6.136], [9.413, 3.357, 7.062], [6.435, 6.596, 11.64], [1.0, 3.316, 12.653], [0.295, 0.471, 8.12], [0.391, 2.098, 10.551], [10.304, 8.426, 6.176], [5.341, 7.344, 12.55], [1.853, 0.997, 6.081], [1.09, 8.123, 11.461], [8.514, 7.595, 14.287], [4.814, 3.783, 13.865], [8.72, 3.343, 13.069], [1.674, 2.219, 11.539], [9.912, 2.078, 6.194], [6.963, 6.157, 6.138], [6.886, 3.523, 10.851], [0.95, 4.495, 9.369], [3.625, 4.202, 6.239], [1.872, 6.428, 7.639], [2.099, 8.949, 12.5], [7.584, 8.469, 9.543], [3.697, 9.726, 10.579], [5.954, 4.43, 9.844], [2.173, 0.925, 12.344], [3.558, 1.579, 8.008], [3.666, 2.724, 5.55], [8.04, 7.347, 18.706], [4.959, 9.95, 9.554], [4.213, 10.124, 13.302], [4.324, 0.111, 5.934], [2.386, 6.914, 6.155], [5.187, 4.408, 6.607], [7.48, 7.823, 8.041], [9.94, 7.163, 13.738], [4.714, 9.126, 6.479], [2.556, 3.998, 7.463], [3.513, 7.442, 14.942], [10.056, 4.188, 12.574], [7.295, 3.872, 12.401], [3.877, 4.226, 12.618], [6.7, 4.818, 6.984], [1.29, 4.928, 7.874], [10.111, 5.506, 13.463], [8.819, 9.539, 9.482], [6.443, 5.862, 24.462], [1.193, 8.616, 22.702], [1.112, 6.08, 20.463], [1.185, 5.888, 22.511], [10.008, 7.282, 20.36], [6.247, 3.16, 13.404], [6.535, 2.024, 20.556], [4.697, 8.618, 22.69], [4.696, 0.643, 22.505], [6.444, 0.612, 24.458], [6.436, 7.265, 20.633], [2.941, 5.863, 24.456], [9.946, 9.736, 23.0], [8.192, 1.899, 24.095], [4.882, 4.746, 18.819], [8.192, 7.148, 24.092], [1.128, 0.778, 20.341], [3.009, 4.768, 20.825], [3.042, 1.998, 20.383], [4.693, 1.901, 24.089], [4.692, 3.366, 22.7], [4.788, 0.846, 20.377], [8.202, 4.706, 18.978], [9.943, 8.301, 24.527], [6.98, 1.174, 15.846], [8.232, 0.795, 20.372], [6.441, 8.303, 24.514], [4.704, 6.071, 20.409], [4.693, 7.153, 24.084], [9.933, 10.038, 20.802], [6.441, 3.053, 24.524], [6.316, 8.18, 16.962], [1.189, 3.364, 22.699], [9.94, 5.859, 24.462], [8.199, 8.613, 22.702], [6.412, 8.625, 19.059], [9.938, 4.483, 22.992], [9.94, 3.051, 24.52], [6.41, 4.738, 20.837], [9.896, 4.754, 20.89], [8.195, 6.15, 20.386], [2.94, 4.484, 22.992], [1.032, 2.166, 18.786], [2.946, 8.302, 24.513], [5.02, 1.806, 16.477], [9.946, 0.61, 24.471], [9.929, 3.48, 19.16], [4.687, 7.372, 18.824], [2.941, 3.052, 24.519], [2.946, 9.735, 22.988], [8.199, 0.637, 22.514], [4.694, 5.888, 22.507], [9.386, 9.35, 16.615], [1.191, 1.899, 24.091], [2.948, 0.611, 24.456], [2.681, 8.267, 17.122], [4.738, 9.95, 18.917], [1.101, 4.709, 19.026], [6.567, 3.465, 19.104], [6.443, 4.484, 22.994], [8.19, 3.359, 22.7], [1.19, 7.15, 24.091], [5.019, 2.091, 18.554], [6.436, 9.981, 20.858], [8.19, 5.887, 22.51], [1.771, 6.693, 16.236], [0.439, 6.974, 17.722], [2.958, 10.024, 20.834], [1.189, 0.641, 22.51], [9.873, 2.037, 20.618], [6.45, 9.736, 22.989], [3.071, 8.801, 19.046], [3.395, 6.318, 13.117], [2.83, 9.693, 15.129], [9.993, 3.805, 16.953], [2.983, 2.284, 17.0], [7.413, 9.26, 15.384], [5.151, 6.16, 16.722], [8.294, 2.178, 18.539], [1.556, 3.253, 15.429], [2.898, 3.46, 18.785], [2.717, 7.282, 20.325], [5.034, 5.216, 14.602], [9.813, 8.63, 18.434], [4.131, 2.687, 14.822], [1.957, 6.745, 11.41], [2.805, 5.092, 17.024], [1.265, 9.843, 18.856], [0.649, 7.562, 14.769], [8.455, 2.62, 16.183], [7.998, 9.986, 18.842], [2.072, 5.316, 14.512], [10.217, 7.866, 12.272], [10.059, 1.813, 15.281], [6.519, 3.591, 16.885], [4.551, 10.49, 16.135]]}, "structure_after_r2SCAN": {"cell_angstrom": [10.5, 10.5, 30.0], "elements": "O O Si O O O O Si O O O Si O O O Si O Si Si O O O O O O O Si O Si Si O O O Si O O Si O Si O Si O O O O Si O O Si O Si O O O O Si O O Si O O Si Si O O Si Si O Si Si O O O O Hf O O O O O O O O O Hf Hf O Hf Hf O O Hf O Hf O O O Hf O Hf Hf O O O O O O Hf Hf O O O Hf Hf O O Hf O Hf O O Hf O O O Hf O O O O Hf Hf O Hf O O O Hf O O O O Hf Hf Pa La O O La La O La Pa O O Pa O O O O O Pa O O O O O O", "tags": "100010011000011001001011001001101010111110011001111100111000010011110011221211122212221211122112112121212221221112121211222212211112221121112121111111111111111111111111", "positions_angstrom": [[6.313, 9.289, 10.081], [10.329, 9.98, 5.698], [3.38, 1.358, 6.401], [6.757, 5.049, 8.595], [0.74, 9.103, 10.19], [6.169, 8.656, 5.898], [4.841, 9.188, 8.08], [3.195, 10.118, 11.969], [7.352, 5.455, 12.463], [3.032, 5.545, 5.473], [8.821, 7.913, 5.774], [7.364, 7.682, 6.442], [7.902, 3.769, 6.626], [7.681, 7.329, 10.685], [2.915, 2.406, 10.5], [0.332, 0.782, 6.517], [10.494, 8.426, 7.806], [4.068, 2.166, 9.405], [10.331, 9.633, 8.896], [9.469, 2.91, 8.622], [9.651, 4.382, 11.004], [4.723, 3.605, 9.222], [5.506, 5.742, 10.656], [5.211, 1.055, 9.724], [10.488, 4.592, 6.918], [1.016, 7.548, 5.508], [10.319, 3.455, 9.855], [3.54, 8.05, 6.136], [9.413, 3.357, 7.062], [6.543, 6.603, 11.62], [1.034, 3.321, 12.606], [0.295, 0.471, 8.12], [0.383, 2.094, 10.531], [10.304, 8.426, 6.176], [5.467, 7.387, 12.514], [1.853, 0.997, 6.081], [1.121, 8.103, 11.456], [8.474, 7.582, 14.225], [4.808, 3.766, 13.642], [8.744, 3.289, 13.018], [1.672, 2.197, 11.507], [9.912, 2.078, 6.194], [6.963, 6.157, 6.138], [6.939, 3.506, 10.774], [0.962, 4.488, 9.366], [3.625, 4.202, 6.239], [1.872, 6.428, 7.639], [2.203, 8.899, 12.454], [7.595, 8.48, 9.532], [3.621, 9.743, 10.435], [5.96, 4.428, 9.836], [2.099, 0.862, 12.28], [3.558, 1.579, 8.008], [3.666, 2.724, 5.55], [8.241, 7.55, 18.543], [4.97, 9.949, 9.534], [4.347, 10.253, 13.024], [4.324, 0.111, 5.934], [2.386, 6.914, 6.155], [5.187, 4.408, 6.607], [7.48, 7.823, 8.041], [9.93, 7.098, 13.802], [4.714, 9.126, 6.479], [2.556, 3.998, 7.463], [3.581, 7.529, 14.788], [10.076, 4.16, 12.556], [7.346, 3.843, 12.319], [3.884, 4.239, 12.411], [6.7, 4.818, 6.984], [1.29, 4.928, 7.874], [10.089, 5.441, 13.504], [8.802, 9.578, 9.444], [6.551, 5.986, 24.208], [1.3, 8.74, 22.447], [1.269, 6.268, 20.134], [1.292, 6.012, 22.256], [10.095, 7.415, 20.252], [6.256, 3.133, 13.263], [6.65, 2.148, 20.333], [4.804, 8.742, 22.436], [4.803, 0.767, 22.25], [6.551, 0.736, 24.203], [6.51, 7.381, 20.353], [3.048, 5.988, 24.202], [10.053, 9.86, 22.745], [8.299, 2.023, 23.84], [5.004, 4.846, 18.597], [8.299, 7.272, 23.838], [1.282, 0.972, 20.116], [3.116, 4.854, 20.528], [3.15, 2.099, 20.158], [4.8, 2.025, 23.834], [4.799, 3.491, 22.445], [4.882, 0.911, 20.126], [8.307, 4.866, 18.718], [10.05, 8.425, 24.272], [7.29, 1.403, 15.61], [8.303, 0.943, 20.112], [6.548, 8.427, 24.259], [4.789, 6.214, 20.171], [4.8, 7.277, 23.829], [10.015, 10.144, 20.489], [6.548, 3.177, 24.269], [6.457, 8.219, 16.759], [1.296, 3.488, 22.444], [10.048, 5.983, 24.208], [8.306, 8.737, 22.447], [6.481, 8.74, 18.806], [10.046, 4.607, 22.738], [10.047, 3.175, 24.265], [6.544, 4.856, 20.6], [10.033, 4.896, 20.618], [8.303, 6.281, 20.161], [3.047, 4.608, 22.738], [1.18, 2.346, 18.563], [3.054, 8.427, 24.259], [5.235, 2.024, 16.293], [10.054, 0.735, 24.216], [10.059, 3.635, 18.952], [4.724, 7.45, 18.53], [3.048, 3.176, 24.264], [3.053, 9.86, 22.734], [8.306, 0.761, 22.26], [4.802, 6.012, 22.252], [9.662, 9.354, 16.568], [1.299, 2.023, 23.836], [3.055, 0.736, 24.201], [2.863, 8.666, 16.822], [4.777, 10.004, 18.691], [1.237, 4.825, 18.752], [6.688, 3.603, 18.912], [6.55, 4.608, 22.739], [8.297, 3.484, 22.445], [1.297, 7.274, 23.836], [5.15, 2.198, 18.36], [6.539, 10.101, 20.6], [8.298, 6.011, 22.256], [2.051, 6.931, 16.131], [1.278, 7.374, 18.216], [3.057, 10.133, 20.594], [1.296, 0.765, 22.256], [9.972, 2.154, 20.366], [6.557, 9.86, 22.734], [3.073, 8.83, 18.862], [3.502, 6.366, 12.952], [3.202, 10.002, 15.022], [10.14, 4.03, 16.748], [3.172, 2.374, 16.803], [7.656, 9.434, 15.365], [5.397, 6.169, 16.499], [8.416, 2.366, 18.264], [1.678, 3.438, 15.3], [3.038, 3.586, 18.594], [2.97, 7.396, 20.326], [5.034, 5.197, 14.386], [9.989, 8.846, 18.468], [4.142, 2.657, 14.596], [1.988, 6.748, 11.297], [2.972, 5.249, 16.809], [1.385, 10.085, 18.651], [0.518, 7.413, 14.974], [8.637, 2.874, 15.951], [8.046, 10.144, 18.564], [2.178, 5.502, 14.277], [10.323, 7.836, 12.383], [10.275, 2.055, 15.08], [6.561, 3.751, 16.646], [5.061, 10.657, 15.91]]}, "run_times": ["melt and quench of 2 cells with the learned potential PET-MAD, 64 runs (168 atoms): 1,933 to 6,230 s each on 4 vCPUs (AMD EPYC, Intel Xeon).", "r²SCAN relaxation, 128 runs (168 atoms): 371 to 2,107 s each on 16 vCPUs (AMD EPYC, Intel Xeon).", "HSE06 single point, 4 runs (168 atoms): 621 to 896 s each on 16 vCPUs (AMD EPYC, Intel Xeon)."]}